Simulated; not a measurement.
{"material": "amorphous Si₇₂Y₂₈ oxynitride with 67% N", "family": "silicate glasses and oxynitrides", "design": {"base": "Si", "second": "Y", "second_percent": 28, "third": null, "third_percent": 0, "fourth": null, "fourth_percent": 0, "nitrogen": 67}, "nominal_atomic_percent": {"N": 39.0, "O": 19.21, "Si": 30.08, "Y": 11.7}, "method": "One cell of this glass, which learned potentials quenched from the melt and DFT then relaxed. One cell's values scatter about the glass's. Springs kept the hot anions from pairing. So fast a quench leaves more disorder than a real glass has, and the composition may really crystallise or unmix. VASP then calculated the cells in r²SCAN+rVV10 at one k-point, without spin. A cell counts as relaxed if no force is over 0.15 eV/Å. A learned potential proposes how the ions follow a strain or a field, and directions in which it slides are pinned. That can leave one cell's modulus a fifth too high. The moduli are Voigt's averages, an upper bound. Neighbours are counted within 1.32 times the cation's usual distance to its three nearest anions, and their means are over the cations. The mean bond length averages each kind of bond's median. The formation energy is from the elements' crystals and molecules, whose runs had their own cutoff and k-meshes, with no correction. The electrons' responses are plain r²SCAN's. The spectrum is of independent electrons on a finer mesh, with the empty bands raised by HSE06's shift. Tauc's line is fitted where α is 30,000 to 200,000 per cm, and no gap is given where it ends well below the cells' lowest transitions. The index is at 633 nm, from ε∞ in a finite field, with that spectrum's dispersion.", "check_against_measurements": {"summary": "Against measurements on dense films and bulk glasses of oxides and oxynitrides, this method's mean error, and its root-mean-square error in a change, were: density 1% low and 5% (45 cases); Young's modulus 18% low and 21% (29 cases); index 1% high and 3% (34 cases); dielectric constant κ 3% low and 37% (76 cases); Tauc gap 13% low and 23% (31 cases, and 1 with no value). Over amorphous materials of all sorts, they were 1% high and 2% for 50 bond lengths, and 1% high and 13% for 53 coordination numbers. No formation energy or thermal conductivity was compared.", "properties": {"density": {"bar": "met", "least_change_taken_as_resolved": "12%"}, "Young's modulus": {"bar": "missed, with an error in a change of 21% (23% among films), against a bar of 11% and 64% for predicting no change", "least_change_taken_as_resolved": "26%"}, "refractive index": {"bar": "missed, with an error in a change of 4.1% among films, against a bar of 3.5% and 19% for predicting no change", "least_change_taken_as_resolved": "7%"}, "dielectric constant κ": {"bar": "missed, with an error in a change of 37% (45% among films), against a bar of 15% and 90% for predicting no change", "least_change_taken_as_resolved": "45%"}, "Tauc gap": {"bar": "missed, with an error in a change of 23%, against a bar of 9% and 39% for predicting no change", "least_change_taken_as_resolved": "26%"}, "mean bond length": {"bar": "missed, with an error in a change of 2.7% among films, against a bar of 2% and 22% for predicting no change", "least_change_taken_as_resolved": "4%"}, "mean coordination number": {"bar": "missed, with an error in a change of 13% (15% among films), against a bar of 10% and 69% for predicting no change", "least_change_taken_as_resolved": "17%"}}}, "atoms_in_the_cell": {"N": 40, "O": 20, "Si": 31, "Y": 12}, "density_g_per_cm3": 3.719, "youngs_modulus_gpa": 167.888, "mean_coordination": 4.674, "mean_bond_length_angstrom": 1.987, "formation_energy_ev_per_atom": -1.962, "bulk_modulus_gpa": 121.633, "shear_modulus_gpa": 66.1, "failures": [], "structure_from_the_learned_potential": {"cubic_cell_side_angstrom": 10.793, "positions_angstrom": {"N": [[7.456, 6.115, 3.732], [10.683, 4.982, 0.356], [2.892, 7.941, 8.732], [10.567, 3.703, 7.601], [2.017, 10.032, 2.869], [5.087, 9.974, 6.039], [7.347, 4.877, 8.364], [1.972, 1.737, 1.784], [1.52, 5.3, 8.927], [8.033, 10.236, 2.445], [4.986, 9.619, 8.73], [4.088, 3.226, 3.04], [0.637, 7.754, 6.708], [2.774, 3.452, 7.328], [10.366, 0.644, 2.914], [7.517, 10.46, 7.703], [5.49, 3.734, 6.432], [7.296, 8.151, 5.999], [3.995, 8.822, 0.612], [5.523, 4.559, 0.985], [0.879, 0.191, 0.232], [3.394, 6.312, 10.611], [3.995, 1.118, 7.622], [1.06, 2.726, 9.846], [3.427, 1.216, 10.349], [1.856, 5.456, 6.015], [3.968, 6.372, 2.211], [1.631, 4.371, 3.184], [9.772, 1.052, 8.904], [8.248, 4.043, 5.711], [6.781, 3.261, 3.449], [6.087, 8.433, 3.417], [0.005, 3.078, 4.918], [2.661, 4.014, 0.702], [9.381, 4.274, 2.891], [10.367, 8.571, 2.913], [5.149, 0.14, 3.296], [2.039, 7.59, 4.233], [8.755, 2.769, 0.478], [0.317, 9.461, 8.614]], "O": [[8.206, 5.381, 0.573], [7.538, 2.407, 7.837], [1.146, 1.394, 7.376], [4.767, 3.29, 9.064], [9.417, 9.838, 10.785], [4.184, 5.629, 8.087], [5.66, 7.405, 9.841], [7.249, 10.695, 4.864], [5.068, 6.813, 5.2], [9.337, 1.561, 6.357], [5.998, 1.169, 9.46], [9.796, 10.001, 5.062], [10.61, 5.978, 4.453], [2.606, 9.712, 6.922], [6.049, 1.997, 1.272], [6.922, 9.924, 10.618], [2.76, 1.477, 5.317], [8.532, 7.405, 8.497], [8.062, 7.913, 1.137], [1.581, 7.665, 1.524]], "Si": [[4.351, 4.052, 7.633], [0.132, 4.377, 3.862], [6.438, 10.416, 9.149], [1.878, 1.584, 0.021], [2.923, 6.28, 9.008], [4.443, 1.675, 9.178], [1.425, 4.542, 7.333], [1.273, 8.464, 2.949], [4.115, 10.218, 7.354], [8.525, 1.114, 7.73], [5.593, 3.291, 2.182], [3.134, 7.432, 1.121], [9.334, 4.212, 1.039], [8.133, 9.475, 0.844], [4.327, 8.402, 9.778], [3.916, 5.13, 0.93], [2.505, 3.28, 2.291], [7.856, 4.467, 4.001], [0.969, 0.34, 1.993], [2.657, 1.85, 6.893], [6.545, 7.302, 4.618], [7.097, 3.848, 7.038], [6.566, 10.056, 3.424], [9.692, 3.212, 6.119], [1.292, 4.346, 10.449], [1.576, 8.683, 7.813], [0.179, 2.228, 8.502], [10.565, 10.458, 9.825], [1.051, 6.793, 5.386], [6.755, 9.776, 6.152], [9.604, 9.969, 3.421]], "Y": [[3.979, 0.149, 1.458], [9.479, 8.692, 7.041], [3.959, 8.969, 4.345], [6.862, 3.382, 10.237], [8.299, 1.825, 2.324], [6.467, 6.857, 7.899], [9.425, 6.681, 2.398], [3.441, 5.414, 4.283], [6.202, 6.799, 1.39], [9.376, 5.629, 9.195], [5.004, 1.836, 4.771], [0.547, 0.896, 5.014]]}}, "structure_relaxed_by_dft": {"cubic_cell_side_angstrom": 10.796, "positions_angstrom": {"N": [[7.46, 6.121, 3.714], [10.686, 4.999, 0.389], [2.882, 7.945, 8.742], [10.565, 3.713, 7.606], [2.025, 10.031, 2.869], [5.098, 9.995, 6.026], [7.351, 4.887, 8.373], [1.969, 1.74, 1.776], [1.523, 5.294, 8.94], [8.044, 10.223, 2.431], [4.993, 9.605, 8.724], [4.08, 3.228, 3.051], [0.63, 7.755, 6.712], [2.775, 3.447, 7.323], [10.37, 0.642, 2.917], [7.519, 10.465, 7.703], [5.492, 3.744, 6.43], [7.3, 8.155, 5.994], [3.977, 8.845, 0.613], [5.525, 4.557, 0.996], [0.863, 0.201, 0.232], [3.41, 6.329, 10.608], [3.99, 1.108, 7.626], [1.044, 2.738, 9.865], [3.422, 1.214, 10.34], [1.858, 5.464, 6.029], [3.971, 6.38, 2.21], [1.622, 4.368, 3.186], [9.767, 1.057, 8.914], [8.248, 4.054, 5.713], [6.775, 3.267, 3.458], [6.09, 8.442, 3.419], [10.792, 3.075, 4.92], [2.664, 4.031, 0.71], [9.375, 4.269, 2.893], [10.376, 8.574, 2.901], [5.165, 0.148, 3.291], [2.046, 7.582, 4.235], [8.754, 2.748, 0.483], [0.327, 9.489, 8.595]], "O": [[8.196, 5.364, 0.567], [7.541, 2.417, 7.832], [1.142, 1.397, 7.393], [4.773, 3.292, 9.06], [9.424, 9.802, 10.757], [4.176, 5.634, 8.088], [5.675, 7.41, 9.863], [7.257, 10.701, 4.857], [5.08, 6.809, 5.204], [9.341, 1.561, 6.363], [5.998, 1.161, 9.462], [9.79, 9.991, 5.057], [10.615, 5.981, 4.454], [2.619, 9.698, 6.905], [6.031, 1.994, 1.275], [6.921, 9.926, 10.629], [2.747, 1.45, 5.318], [8.524, 7.418, 8.501], [8.09, 7.899, 1.129], [1.584, 7.656, 1.535]], "Si": [[4.349, 4.056, 7.63], [0.125, 4.374, 3.865], [6.442, 10.408, 9.151], [1.874, 1.586, 0.014], [2.914, 6.286, 9.012], [4.444, 1.674, 9.176], [1.426, 4.543, 7.341], [1.278, 8.466, 2.959], [4.125, 10.213, 7.347], [8.524, 1.116, 7.739], [5.586, 3.295, 2.193], [3.141, 7.444, 1.121], [9.335, 4.195, 1.042], [8.145, 9.467, 0.831], [4.328, 8.398, 9.792], [3.925, 5.145, 0.931], [2.504, 3.283, 2.292], [7.858, 4.473, 4.002], [0.973, 0.338, 1.993], [2.653, 1.842, 6.895], [6.559, 7.307, 4.613], [7.097, 3.862, 7.039], [6.579, 10.058, 3.414], [9.688, 3.219, 6.124], [1.289, 4.356, 10.471], [1.58, 8.69, 7.807], [0.169, 2.24, 8.514], [10.567, 10.465, 9.82], [1.053, 6.792, 5.392], [6.765, 9.779, 6.149], [9.609, 9.967, 3.412]], "Y": [[4.001, 0.178, 1.455], [9.479, 8.696, 7.033], [3.96, 8.979, 4.344], [6.86, 3.378, 10.25], [8.288, 1.822, 2.334], [6.454, 6.876, 7.905], [9.485, 6.67, 2.353], [3.451, 5.418, 4.292], [6.236, 6.782, 1.414], [9.364, 5.651, 9.213], [5.008, 1.828, 4.785], [0.521, 0.893, 5.036]]}}, "run_times": ["melt and quench on the learned potential PET-MAD-S 1.6 (with VASP's single points, to correct its pressure), 6 runs (100 to 103 atoms): 7,039 to 7,428 s each on 4 vCPUs (AMD EPYC).", "r²SCAN+rVV10 relaxation in VASP, 6 runs (100 to 103 atoms): 203 to 508 s each on 16 vCPUs (AMD EPYC, Intel Xeon).", "r²SCAN response to a field in VASP, 4 runs (100 to 103 atoms): 694 to 985 s each on 16 vCPUs (Intel Xeon).", "r²SCAN+rVV10 force constants in VASP, 4 runs (100 to 103 atoms): 513 to 642 s each on 16 vCPUs (AMD EPYC, Intel Xeon).", "r²SCAN+rVV10 elastic constants in VASP, 6 runs (100 to 103 atoms): 591 to 2,945 s each on 16 vCPUs (AMD EPYC, Intel Xeon).", "HSE06 levels in VASP, 4 runs (100 to 103 atoms): 147 to 211 s each on 16 vCPUs (AMD EPYC).", "r²SCAN optical spectrum in VASP, 4 runs (100 to 103 atoms): 528 to 714 s each on 16 vCPUs (AMD EPYC, Intel Xeon)."]}